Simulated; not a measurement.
{"title": "A matched pair for the selective deposition of Ni: NiCp₂, with aniline as the inhibitor, on Cu(111) and on SiO₂", "precursor": "NiCp₂ [bis(cyclopentadienyl)nickel]", "inhibitor": "aniline", "co-reactant": "H₂ [hydrogen]", "series": ["Selective deposition: NiCp₂ [bis(cyclopentadienyl)nickel], after aniline, on two surfaces. The first is each member in turn, and the second is amorphous SiO₂ with 4.1 OH per nm²", "Selective deposition: each precursor, after aniline, on two surfaces. The first is bare Cu(111), and the second is amorphous SiO₂ with 4.1 OH per nm²"], "method": "Plane-wave PAW DFT, on periodic slabs. Learned potentials quenched any glass and proposed the poses and paths, and r²SCAN+rVV10 refined the lowest, so it gives the structures, bond lengths and charges. The other functionals' energies are single points on those structures, with hybrids only where the slab has a gap. A lower pose or path may exist, and only a few sorts of first reaction were searched. On a layer those were up to three sorts at what is left of the surface, and one attack on the inhibitor.", "known_errors": "Such calculations failed our test of whether they predict a measured selectivity. A kinetic rule, which we fixed beforehand, turned their energies into a call of growth on one surface, on the other, or with no selectivity. It was right for 22 of 50 published cases (44%), where always saying “no selectivity” is right for 25. Of the 25 selective cases it got 6 and had 3 backwards, and it called 9 of the other 25 selective. Where all the functionals agreed it was right for 19 of 38. On 24 further cases it got 11, as does that same guess. This tests the slabs, the energies and that rule together, and says nothing of any one energy's accuracy. The simpler comparisons of rates that are given here weren't tested themselves, and neither they nor the methods' agreement should be read as a forecast of whether or where a film grows. Each surface is one small, ideal patch, which is taken to stay as it is. A rate is that of the most reactive site that was found, however scarce, so a face with few such sites can seem as reactive as one with many. Steps, grain boundaries, dirt, later reactions, the precursor's decomposition in the gas and the growth of nuclei are left out, so a ratio of first steps' rates isn't a film's selectivity. This method's transition states missed our check against measurements: r²SCAN+rVV10 put 18 of 19, mostly of small molecules on silicon and metals, lower against the gas than experiments do, and was off by 0.38 eV on average (76% of their mean size, or 3.7 decades in a rate at 250 °C), and rev-vdW-DF2 by 0.30 eV (59%). A second check judged r²SCAN+rVV10's mean errors by pass marks that we fixed beforehand. Its measurements are mostly of small molecules, and its desorptions mostly of weakly bound ones, near 200 K. The 55 free-energy barriers to desorption from metals were 22% off, mostly too high, which passes, but is no better than guessing one value for all (rev-vdW-DF2 was 30% off, mostly too low, and misses). Without Au and Ag r²SCAN+rVV10's error is 32%, which would miss. The 31 on bare oxides and graphite were 18% off, which passes (rev-vdW-DF2 was 29% off, and misses). The 20 prefactors of desorption were 1.5 decades off, mostly too high, which only just passes, but is no better than guessing one value for all. The 16 free-energy barriers to a first reaction on metals were 26% off, mostly too low, which misses (rev-vdW-DF2 was 26% off, mostly too low, and misses). The 14 free-energy barriers to a layer's decomposition on metals were 51% off, mostly too high, which misses, and is no better than guessing one value for all (rev-vdW-DF2 was 50% off, and misses). The worst was four times too high, in a perfect layer that left its fragments no free site, and 3 more layers gave no value. The 10 chances that a precursor reacts at a collision were 4.2 decades off, too high in 8, which misses, and is no better than guessing one value for all (rev-vdW-DF2 was 4.0 decades off, too high in 8, and misses). About half of those references are our estimates from the dose that saturates a face, whereas the calculation is for its best site. The 12 chances that H₂ or CH₄ reacts at a collision with a metal were 1.6 decades off, too high in 12, which passes (rev-vdW-DF2 was 1.0 decades off, too high in 10, and passes). The 43 full layers' densities were 27% off, which misses. On metals the outcome was right for 42 of 43 molecules that react on heating, and 18 of 27 that leave whole, which misses. Another 5 of its slowest cases hadn't ended. No rate was checked for a precursor of Mo, Ru or Hf, on a native oxide, or for any precursor on a layer. The SiO₂ slab isn't in its lowest form. The values here count from the slab as it was prepared, unless they say otherwise.", "definitions": "Energies are electronic ones, in eV, with no zero-point term. A binding energy, a top and a reaction energy count from the surface and the molecule apart, and are negative where they lie lower. A reaction's top is its highest saddle, or what stands in for one, and its products may lie higher still. Its barrier is that top above the whole molecule's bound state, as it's given. No barrier was searched between that state and the gas or a path's start, so the desorption barrier is taken as the binding's size. A reaction's values are those of the site where its path was followed, and its product may lie lower at another. A table of the fastest reaction's rates takes each method's own fastest at each temperature. But on a layer each reaction's way in from the gas was followed too, and gives the top where it's the harder step. A layer's loss counts from the intact layer, with any co-reactant apart. It's that of one of the better-held molecules, so a weaker one may go sooner, and the last ones later. A method that has no value for it is given r²SCAN+rVV10's in the fates. Those and the uptakes are a freshly dosed layer's, before any co-reactant. A star marks what is bound to the surface, and ·H a molecule or ligand that has taken up a hydrogen.", "rates": {"about": "Rates are by transition-state theory, from each named method's energies on r²SCAN+rVV10's structures, with a value for each temperature. The spread is the range of the methods' logarithms. rev-vdW-DF2 and optB88-vdW are close kin, so their agreement shows little. Gases are ideal, with their translation, rigid rotation, symmetry number and spin. Calculated vibrations are r²SCAN+rVV10's harmonic ones, of the whole molecule and of the surface's light atoms that it engages. A small imaginary one counts as real, and any under 50 cm⁻¹ is raised to that. Estimated vibrations come from a rule of ours, which turns a gas's rigid motions into soft vibrations and is fitted to calculated ones, so their prefactors are only typical ones. On 919 calculated states, most of them outside that fit, it misses the free energy's thermal part by 12% on average (about 13-fold in a rate at 280 °C), and by far more with bulky ligands, so it's shifted to match a like calculated state where there is one. For a bulky precursor that is bonded or reacting on an insulator's layer, that shift instead comes from fits of ours to how tightly its structure is held, made on about 4,000 calculated states. With each face left out in turn, they miss those states' thermal part by 5% on average (about threefold in a rate at 250 °C). They're less sure in the most crowded states, and at a top that is no saddle. On a conductor's layer the same fits are used, and are less sure, since they were made on insulators. They're corrected there by half of their mean miss on the clean face, for that precursor or else for others. Every site is taken to cover 0.2 nm², to match the calculated one, to ignore its neighbours and to trap each molecule that strikes it while it's empty. Desorption follows from that by detailed balance. “At once” marks a constant over kT/h, about 10¹³ s⁻¹, where this theory fails and no spread is given. A reaction's rate is how fast an unreacted site is converted for good, if that were its only reaction. A product can fall back until its by-product leaves, or until a further step uses it up, which is assumed to take a second. Only the time that a site spends unreacted is counted, so a rate can exceed that step's. A layer's group that leaves as a molecule counts as lost only once it's in the gas. An H atom that splits off an arriving molecule on a metal is assumed not to return. The rate includes the wait for a molecule, so it can't exceed the collisions, and methods that all reach that limit may still differ on the barrier. Tunnelling, other conformers and a weakly bound molecule's free gliding are left out, so the spread isn't the whole error. These are single steps on an ideal face, and not rates of growth.", "celsius": [150, 250, 350], "pressures_Pa": {"precursor": 10, "inhibitor": 100, "co-reactant": 100}}, "surfaces": {"Cu(111)": {"is": "bare Cu(111)", "work_function_eV": {"r²SCAN+rVV10": 4.93}}, "SiO₂": {"is": "amorphous SiO₂ with 4.1 OH per nm²", "note": "This is one patch of 1.5 nm² of one glass, whose sites differ from each other and from other patches'. It has strained small rings, and hollows about 5 Å deep.", "slab's_band_edges_from_the_vacuum_eV": {"r²SCAN+rVV10": {"highest_filled": -8.15, "lowest_empty": -1.93}, "HSE06-D3(BJ)": {"highest_filled": -9.09, "lowest_empty": -1.75}}}}, "precursor_on_the_clean_surfaces": {"SiO₂": {"cell": "1.45 nm², 101 atoms before the gas, 1×1 k-points and 540 eV", "whole_molecule": {"held_by": "no bond or hydrogen bond, going by distances", "shortest_distances_Å": {"its C to the face's H": 2.17}, "bader_charge_of_the_bound_molecule_e": 0.06, "binding_energy_eV": {"r²SCAN+rVV10": -0.85, "rev-vdW-DF2": -0.77, "optB88-vdW": -1.04, "HSE06-D3(BJ)": -0.94, "ωB97M-V": -0.88, "spread": "0.27 eV (32%)"}, "vibrations": "calculated", "desorption": {"log10_prefactor_per_second_at_250_C": 16.3, "log10_rate_constant_per_second": {"r²SCAN+rVV10": [7.5, 9.2, 10.3], "rev-vdW-DF2": [8.5, 10.0, 11.0], "optB88-vdW": [5.3, 7.4, 8.8], "HSE06-D3(BJ)": [6.5, 8.4, 9.7], "ωB97M-V": [7.2, 8.9, 10.1], "spread": [3.2, 2.6, 2.2]}}}, "fastest_reaction_by_r²SCAN+rVV10_at_250_C": {"equation": "O–H* + NiCp₂ → O–Ni(C₅H₅)* + CpH", "sort": "exchange of its C₅H₅ with the face's O–H", "lengths_at_its_top_Å": {"O–H, parting": 1.32, "H–C, forming": 1.31, "Ni–O, forming": 1.97}, "reaction_energy_with_the_by_product_in_the_gas_eV": {"r²SCAN+rVV10": 0.47, "rev-vdW-DF2": 0.4, "optB88-vdW": 0.2, "HSE06-D3(BJ)": 0.28, "spread": "0.27 eV (57%)"}, "the_same_with_the_product_settled_to_a_lower_form_which_the_rates_do_not_use_eV": {"r²SCAN+rVV10": 0.27, "rev-vdW-DF2": 0.2, "optB88-vdW": -0.03, "HSE06-D3(BJ)": 0.05, "spread": "0.30 eV (111%)"}, "desorption_barrier_of_the_by_product_eV": {"r²SCAN+rVV10": 0.8, "rev-vdW-DF2": 0.71, "optB88-vdW": 0.88, "HSE06-D3(BJ)": 0.71, "spread": "0.17 eV (21%)"}, "vibrations": "calculated", "log10_prefactor_per_second_at_250_C": 12.4}}}, "inhibitor_on_the_clean_surfaces": {"Cu(111)": {"cell": "0.88 nm², 64 atoms before the gas, 4×4 k-points and 510 eV", "whole_molecule": {"held_by": "1 bond between its N and the face's Cu", "shortest_distances_Å": {"its N to the face's Cu": 2.21}, "bader_charge_of_the_bound_molecule_e": 0.06, "binding_energy_eV": {"r²SCAN+rVV10": -1.18, "rev-vdW-DF2": -0.86, "optB88-vdW": -0.96, "spread": "0.32 eV (27%)"}, "vibrations": "calculated", "desorption": {"log10_prefactor_per_second_at_250_C": 17.2, "log10_rate_constant_per_second": {"r²SCAN+rVV10": [4.3, 6.8, 8.4], "rev-vdW-DF2": [8.1, 9.8, 11.0], "optB88-vdW": [6.9, 8.9, 10.2], "spread": [3.8, 3.0, 2.6]}}}, "fastest_reaction_by_r²SCAN+rVV10_at_250_C": {"equation": "aniline → NHPh* + H*, by N–H scission", "doubts": ["Some of these results are doubtful; see the notes after them."], "sort": "scission of its N–H bond", "lengths_at_its_top_Å": {"N–H, parting": 1.62}, "bader_charge_of_the_gas's_atoms_at_its_end_e": -0.78, "reaction_energy_eV": {"r²SCAN+rVV10": -0.78, "rev-vdW-DF2": -0.26, "optB88-vdW": -0.29, "spread": "0.52 eV (67%)"}, "vibrations": "calculated", "log10_prefactor_per_second_at_250_C": 12.5, "notes_on_the_results": {"doubts": ["By r²SCAN+rVV10 at 250 °C its H could return within a second, so its rate holds only if that H is carried off.", "Its reaction energy is that of a lower form of the product, to which no way was calculated."]}}, "other_reactions": [{"equation": "aniline → C₆H₆N* + H*, by C–H scission", "r²SCAN+rVV10": {"reaction_energy_eV": -0.48}}]}, "SiO₂": {"cell": "1.45 nm², 101 atoms before the gas, 1×1 k-points and 540 eV", "whole_molecule": {"held_by": "1 hydrogen bond between its N and the face's H", "shortest_distances_Å": {"its N to the face's H": 1.73}, "bader_charge_of_the_bound_molecule_e": 0.11, "binding_energy_eV": {"r²SCAN+rVV10": -1.13, "rev-vdW-DF2": -1.03, "optB88-vdW": -1.3, "HSE06-D3(BJ)": -1.16, "ωB97M-V": -1.17, "spread": "0.27 eV (24%)"}, "vibrations": "calculated", "desorption": {"log10_prefactor_per_second_at_250_C": 17.4, "log10_rate_constant_per_second": {"r²SCAN+rVV10": [5.1, 7.5, 9.0], "rev-vdW-DF2": [6.3, 8.5, 9.9], "optB88-vdW": [3.1, 5.8, 7.7], "HSE06-D3(BJ)": [4.7, 7.2, 8.8], "ωB97M-V": [4.7, 7.1, 8.7], "spread": [3.2, 2.7, 2.2]}}}, "fastest_reaction_by_r²SCAN+rVV10_at_250_C": {"equation": "OH* + aniline → NHPh* + H₂O", "doubts": ["Some of these results are doubtful; see the notes after them."], "sort": "condensation of its N–H with the face's O–H group", "lengths_at_its_top_Å": {"N–H, parting": 1.34, "O–H, parting": 1.34, "Si–N, forming": 1.85, "H–O, forming": 1.18}, "desorption_barrier_of_the_by_product_eV": {"r²SCAN+rVV10": 0.5, "rev-vdW-DF2": 0.38, "optB88-vdW": 0.46, "HSE06-D3(BJ)": 0.39, "ωB97M-V": 0.47, "spread": "0.12 eV (24%)"}, "vibrations": "calculated", "log10_prefactor_per_second_at_250_C": 11.8, "notes_on_the_results": {"doubts": ["An approximate top stands in for its transition state, so its rate is rough.", "Its top is a saddle that a separate search of ours found, and wasn't converged again here."]}}, "other_reactions": [{"equation": "aniline → NHPh* + H*, by N–H scission, opening one of the face's Si–O bonds", "r²SCAN+rVV10": {"reaction_energy_eV": -0.46}, "notes_on_the_results": {"doubts": ["At 250 °C its product mostly falls back."]}}]}}, "inhibitor_layers": {"Cu(111)": {"form": "a layer of C₆H₆N from aniline, held by N–Cu bonds (aniline → C₆H₆N* + ½ H₂)", "height_Å": 6.4, "bonds_to_the_face": {"N–Cu": {"for_each_molecule": 2.0, "mean_Å": 2.04}}, "share_of_the_face_hidden_from_above": 1.0, "widest_opening_from_above_Å": 0.1, "widest_opening_with_one_missing_Å": 1.8, "energy_of_adding_the_first_eV": {"r²SCAN+rVV10": -0.46, "rev-vdW-DF2": -0.1, "optB88-vdW": -0.18, "spread": "0.36 eV (78%)"}, "notes_on_the_results": {"doubts": ["At 200 °C, with the inhibitor at 100 Pa and what it gives off at 0.1 Pa, this layer's free energy is about 1.2 eV a cell above that of the clean face, by r²SCAN+rVV10 and a lone molecule's thermal terms. So it would fill only with more of the inhibitor, or less of that gas."]}}, "SiO₂": {"form": "a layer of C₆H₆N from aniline, held by N–Si bonds, in place of some of the face's OH (aniline + OH* → C₆H₆N* + H₂O)", "molecules_in_the_cell": 5, "molecules_per_nm2": 3.4, "height_Å": 3.9, "bonds_to_the_face": {"N–Si": {"mean_Å": 1.7}}, "hydrogen_bonds": {"the face's O–H to its N": {"for_each_molecule": 0.2, "mean_Å": 1.78}, "its N–H to the face's O": {"for_each_molecule": 0.2, "mean_Å": 2.17}}, "share_of_the_face_hidden_from_above": 0.81, "widest_opening_from_above_Å": 3.2, "widest_opening_with_one_missing_Å": 4.3, "energy_of_adding_the_first_eV": {"r²SCAN+rVV10": 0.11, "rev-vdW-DF2": 0.12, "optB88-vdW": -0.07, "HSE06-D3(BJ)": -0.05, "ωB97M-V": 0.0, "spread": "0.19 eV (173%)"}, "notes_on_the_results": {"doubts": ["By r²SCAN+rVV10 this form wouldn't be taken up in 100 s at 100 Pa and then stay for a second, between 100 and 300 °C, so the layer may not form.", "At 200 °C, with the inhibitor at 100 Pa and what it gives off at 0.1 Pa, this layer's free energy is about 0.4 eV a cell above that of a layer of 1 molecule, by r²SCAN+rVV10 and a lone molecule's thermal terms. So it would fill only with more of the inhibitor, or less of that gas."]}}}, "precursor_on_a_full_layer": {"Cu(111)": {"note": "These take the layer as given, though r²SCAN+rVV10 doesn't show it to stay at 350 °C.", "cell": "1.48 nm², with 212 atoms in the slab and its layer, 2×2 k-points and a cutoff of 510 eV", "not_searched": ["The products of scission of its Ni–C₅H₅ bond didn't keep their bonds as DFT relaxed them."], "whole_molecule": {"held_by": "no bond or hydrogen bond, going by distances", "shortest_distances_Å": {"its H to an inhibitor's H": 2.11}, "height_of_its_Ni_above_the_undisturbed_layer's_highest_heavy_atom_Å": 3.7, "bader_charge_of_the_bound_molecule_e": 0.05, "binding_energy_eV": {"r²SCAN+rVV10": -0.41, "rev-vdW-DF2": -0.37, "optB88-vdW": -0.54, "spread": "0.17 eV (41%)"}, "vibrations": "estimated", "desorption": {"log10_rate_constant_per_second": {"r²SCAN+rVV10": ["at once", "at once", "at once"], "rev-vdW-DF2": ["at once", "at once", "at once"], "optB88-vdW": [11.6, 12.6, "at once"]}}}}, "SiO₂": "It wasn't calculated, since this layer isn't shown to stay at any of these temperatures, by any of the methods."}, "precursor_on_a_layer_with_one_molecule_missing": {"Cu(111)": {"note": "These take the layer as given, though r²SCAN+rVV10 doesn't show it to stay at 350 °C.", "cell": "1.48 nm², with 199 atoms in the slab and its layer, 2×2 k-points and a cutoff of 510 eV", "not_searched": ["The products of scission of its Ni–C₅H₅ bond didn't keep their bonds as DFT relaxed them."], "whole_molecule": {"held_by": "no bond or hydrogen bond, going by distances", "shortest_distances_Å": {"its H to an inhibitor's C": 2.61}, "height_of_its_Ni_above_the_undisturbed_layer's_highest_heavy_atom_Å": 3.0, "bader_charge_of_the_bound_molecule_e": 0.05, "binding_energy_eV": {"r²SCAN+rVV10": -0.56, "rev-vdW-DF2": -0.52, "optB88-vdW": -0.73, "spread": "0.21 eV (37%)"}, "vibrations": "estimated", "desorption": {"log10_prefactor_per_second_at_250_C": 16.7, "log10_rate_constant_per_second": {"r²SCAN+rVV10": [11.3, 12.4, 13.1], "rev-vdW-DF2": [11.8, 12.8, "at once"], "optB88-vdW": [9.3, 10.8, 11.7], "spread": [2.5, 2.0, null]}}}, "fastest_reaction_by_r²SCAN+rVV10_at_250_C": {"equation": "NiCp₂ → C₁₀H₉Ni* + H*, by C–H scission", "doubts": ["Some of these results are doubtful; see the notes after them."], "sort": "scission of one of its C–H bonds", "lengths_at_its_top_Å": {"C–H, parting": 1.86}, "reaction_energy_eV": {"r²SCAN+rVV10": 1.66, "rev-vdW-DF2": 2.0, "optB88-vdW": 1.83, "spread": "0.34 eV (20%)"}, "vibrations": "estimated", "log10_prefactor_per_second_at_250_C": 9.9, "notes_on_the_results": {"doubts": ["By r²SCAN+rVV10 at 250 °C its H could return within a second, so its rate holds only if that H is carried off."]}}}, "SiO₂": "It wasn't calculated, since this layer isn't shown to stay at any of these temperatures, by any of the methods."}, "run_times": {"about": "Measured hours of all the calculations that this pair draws on, most of which other records share. A card is a GPU.", "programs": ["dft", "dft", "PET-MAD-S 1.6.0", "simple-dftd3 1.7"], "r²SCAN+rVV10": {"core_hours": 1719.25}, "rev-vdW-DF2": {"core_hours": 183.98}, "optB88-vdW": {"core_hours": 172.16}, "HSE06-D3(BJ)": {"core_hours": 20.51, "card_hours": 0.09}, "ωB97M-V": {"core_hours": 21.46, "card_hours": 0.16}, "searches, and other runs": {"core_hours": 597.15, "card_hours": 0.22}}}